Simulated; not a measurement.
{"formula": "CaFeP2O7", "space_group": "P-1", "property": "band gap and magnetic moments under pressure", "method": {"name": "r²SCAN+U (U = 2.5 eV on Fe), from cells of slightly less and more volume with the shape and atoms relaxed, at 0 K", "program": "dft", "known_error": "In our tests of r²SCAN on nine mostly stiff crystals without moments, the gap's dE/d ln V was on average 1.0 eV from the measured one and its dE/dP 7 meV per GPa, though a soft crystal's error per GPa can be many times that, and those tests say nothing of a magnet's slopes."}, "notes": ["The remaining notes are on the crystal's structure and ground state.", "In our tests on oxides, the gap in r²SCAN with a U missed measured ones by 0.5 eV on average, and was about as often too wide as too narrow.", "r²SCAN+U can choose the wrong magnetic order, or give one to a crystal that really has none."], "values": {"gap_slope_with_pressure_meV_per_GPa": null, "gap_slope_with_log_volume_eV": null, "least_direct_gap_slope_with_log_volume_eV": null, "log_moment_slope_with_log_volume": null, "hydrostatic_bulk_modulus_GPa": null}, "structure": {"cell": {"a": 6.505, "b": 6.561, "c": 6.508, "alpha": 87.37, "beta": 67.38, "gamma": 82.38}, "sites": [["Ca", "2i", 0.2363, 0.1187, 0.2945], ["Fe", "2i", 0.3962, 0.3545, 0.7244], ["P", "2i", 0.1361, 0.6252, 0.1779], ["P", "2i", 0.2705, 0.859, 0.7613], ["O", "2i", 0.1028, 0.3737, 0.6518], ["O", "2i", 0.1009, 0.7671, 0.9815], ["O", "2i", 0.1255, 0.9429, 0.637], ["O", "2i", 0.2422, 0.4137, 0.0759], ["O", "2i", 0.2919, 0.7293, 0.2503], ["O", "2i", 0.3812, 0.0227, 0.8266], ["O", "2i", 0.4527, 0.6822, 0.6406]], "relaxed_in": "r²SCAN+U (U = 2.5 eV on Fe)", "starting_structure": "a calculated one from the Materials Project"}, "ground_state": {"method": "r²SCAN+U", "program": "dft", "energy_above_hull_meV_per_atom": 0, "band_gap_eV": 3.52, "magnetic_order": "antiferromagnetic"}, "notes_on_the_results": {"notes": ["Under pressure the cell's shape doesn't follow smoothly, so the numbers that follow may be far off, and don't count as results. With 2% less and more volume (steps of 0.02 in ln V), and the shape and atoms relaxed, in the same magnetic order, the pressure changes by +1.76 and −1.30 GPa, which is a bulk modulus of 76.5 GPa. Each 1% of volume changes a by 0.20%, b by 0.21% and c by 0.62%, and the angles too. The r²SCAN+U gap changes by −37 meV when squeezed and by +43 meV when stretched, so dE/d ln V is 2.00 eV and dE/dP is −26.2 meV per GPa. The gap stays direct, so the least direct gap has nearly the same slope. The integral of the spin density's size, which is 0.36 μB per atom, changes by −0.01% when squeezed and by +0.01% when stretched, so d ln m/d ln V is 0.01."]}, "run_times": {"this_property": ["r²SCAN+U relaxation in a fixed cell, 11 runs (44 atoms, 90 k-points, spin-polarised): from 2.3 min (3 steps) to 4.8 min (7 steps) on 16 vCPUs (AMD EPYC), summing to 41 min.", "r²SCAN+U single point with band energies, 3 runs (44 atoms, 90 k-points, spin-polarised): from 74 s (bands at 41 k-points) to 1.8 min (bands at 80 k-points) on 16 vCPUs (AMD EPYC), summing to 4.7 min.", "Together these used 12 vCPU-hours."]}}